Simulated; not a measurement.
{"formula": "CuFeCr4Se4S4", "space_group": "F-43m", "property": "phonon spectrum", "method": {"name": "harmonic phonons by finite displacements in r²SCAN", "program": "The DFT code for the forces and phonopy 4.13 for the interpolation, with our own scripts for the force constants and sums", "known_error": "In our tests of r²SCAN on magnetic insulators, mostly with a U, the highest optical frequency at Γ, without any longitudinal shift, was typically 1% from the measured one and at worst 35% (17 crystals), and the entropy, which lacks the spins' part, up to 22% too low (4)."}, "notes": ["The force constants are from frozen waves at 3 distinct wavevectors, on a superlattice that is at least 14 Å across.", "The sums over the modes are given whether or not the crystal survives to each temperature, and leave out anharmonicity, thermal expansion and the spins' part.", "The forces are those of its calculated ferrimagnetic order at 0 K.", "An instability between the calculated wavevectors could be missed, as could a weak one to a uniform strain.", "The Debye temperature is that of a Debye spectrum with the same mean frequency, and can lie far from the usual one, which rests on the sound waves.", "The dispersion's lines are in the reciprocal axes of the conventional cell, and run from Γ up to the wave that doubles the primitive cell. A point with * is interpolated, which is least sure for the lowest branches, and can make a real mode imaginary. Without the LO–TO splitting, its longitudinal modes may be too low at ζ = 0, and any interpolated point is less sure.", "The remaining notes are on the crystal's structure and ground state.", "r²SCAN's large moments can open a gap in a chalcogenide or pnictide of Fe, Co or Ni that is really a metal, as FeSe is, though a real gap may also be over twice as wide.", "r²SCAN can choose the wrong magnetic order, or give one to a crystal that really has none."], "caution": "Some of these results are doubtful; see the notes after them.", "values": {"has_imaginary_modes": false, "highest_frequency_cm-1": 354, "optical_frequencies_at_gamma_cm-1": [102, 102, 102, 107, 107, 107, 116, 116, 116, 151, 151, 176, 176, 176, 190, 190, 190, 207, 207, 231, 237, 237, 237, 278, 278, 278, 285, 285, 285, 287, 287, 296, 307, 307, 307, 334, 334, 334, 350], "frequencies_at_zone_boundary_cm-1": {"L": [62, 62, 84, 84, 99, 102, 104, 104, 124, 130, 130, 136, 141, 141, 153, 181, 181, 183, 192, 192, 218, 218, 230, 231, 231, 235, 276, 278, 278, 282, 286, 286, 290, 290, 292, 305, 305, 322, 325, 325, 336, 354], "X": [78, 78, 85, 85, 100, 105, 105, 120, 124, 124, 128, 130, 137, 145, 173, 177, 177, 177, 190, 198, 198, 210, 229, 229, 232, 249, 276, 276, 280, 283, 286, 287, 288, 290, 290, 308, 308, 322, 326, 326, 330, 343]}, "dispersion_cm-1": {"(ζ, 0, 0)": {"ζ = 0": [0, 0, 0, 102, 102, 102, 107, 107, 107, 116, 116, 116, 151, 151, 176, 176, 176, 190, 190, 190, 207, 207, 231, 237, 237, 237, 278, 278, 278, 285, 285, 285, 287, 287, 296, 307, 307, 307, 334, 334, 334, 350], "ζ = 1/2*": [47, 47, 80, 100, 100, 101, 105, 105, 116, 119, 119, 121, 146, 147, 175, 181, 181, 184, 192, 192, 206, 208, 232, 232, 233, 240, 277, 277, 278, 284, 286, 287, 288, 288, 290, 307, 307, 317, 330, 332, 332, 349], "ζ = 1": [78, 78, 85, 85, 100, 105, 105, 120, 124, 124, 128, 130, 137, 145, 173, 177, 177, 177, 190, 198, 198, 210, 229, 229, 232, 249, 276, 276, 280, 283, 286, 287, 288, 290, 290, 308, 308, 322, 326, 326, 330, 343]}, "(ζ, ζ, 0)": {"ζ = 0": [0, 0, 0, 102, 102, 102, 107, 107, 107, 116, 116, 116, 151, 151, 176, 176, 176, 190, 190, 190, 207, 207, 231, 237, 237, 237, 278, 278, 278, 285, 285, 285, 287, 287, 296, 307, 307, 307, 334, 334, 334, 350], "ζ = 1/2*": [59, 67, 88, 97, 99, 100, 106, 111, 114, 118, 119, 136, 139, 144, 170, 180, 182, 186, 189, 189, 208, 218, 229, 230, 235, 237, 274, 278, 280, 282, 285, 287, 290, 290, 291, 304, 309, 320, 324, 330, 333, 350], "ζ = 1": [78, 78, 85, 85, 100, 105, 105, 120, 124, 124, 128, 130, 137, 145, 173, 177, 177, 177, 190, 198, 198, 210, 229, 229, 232, 249, 276, 276, 280, 283, 286, 287, 288, 290, 290, 308, 308, 322, 326, 326, 330, 343]}, "(ζ, ζ, ζ)": {"ζ = 0": [0, 0, 0, 102, 102, 102, 107, 107, 107, 116, 116, 116, 151, 151, 176, 176, 176, 190, 190, 190, 207, 207, 231, 237, 237, 237, 278, 278, 278, 285, 285, 285, 287, 287, 296, 307, 307, 307, 334, 334, 334, 350], "ζ = 1/4*": [38, 38, 75, 97, 97, 103, 104, 107, 107, 120, 120, 124, 147, 147, 179, 179, 179, 180, 190, 190, 213, 213, 231, 234, 234, 235, 277, 278, 278, 283, 286, 286, 289, 289, 291, 306, 306, 317, 330, 330, 335, 352], "ζ = 1/2": [62, 62, 84, 84, 99, 102, 104, 104, 124, 130, 130, 136, 141, 141, 153, 181, 181, 183, 192, 192, 218, 218, 230, 231, 231, 235, 276, 278, 278, 282, 286, 286, 290, 290, 292, 305, 305, 322, 325, 325, 336, 354]}}, "density_of_states": {"bin_width_cm-1": 20, "percent_of_modes": [0, 0, 1, 3, 6, 12, 7, 4, 5, 9, 5, 8, 1, 6, 15, 5, 9, 2]}, "mean_frequency_cm-1": 209, "mean_frequency_by_element_cm-1": {"Cu": 105, "Fe": 212, "Cr": 225, "Se": 161, "S": 266}, "debye_temperature_of_the_mean_frequency_K": 401, "widest_gap_cm-1": 24, "branch_groups": [{"branches": 22, "range_cm-1": [0, 218], "kinetic_energy_percent": {"Se": 43, "Cr": 25, "Cu": 13, "S": 13}}, {"branches": 4, "range_cm-1": [225, 249], "kinetic_energy_percent": {"Cr": 45, "Se": 26, "S": 26}}, {"branches": 9, "range_cm-1": [273, 296], "kinetic_energy_percent": {"S": 40, "Cr": 26, "Fe": 18, "Se": 16}}, {"branches": 6, "range_cm-1": [304, 336], "kinetic_energy_percent": {"S": 63, "Cr": 35}}, {"branches": 1, "range_cm-1": [343, 354], "kinetic_energy_percent": {"S": 72, "Cr": 27}}], "zero_point_energy_meV_per_atom": 38.9, "vibrational_free_energy_meV_per_atom": {"50 K": 39, "100 K": 36, "200 K": 21, "298 K": -4, "600 K": -122, "1000 K": -337}, "vibrational_entropy_J_per_K_mol_atoms": {"50 K": 2.2, "100 K": 8.1, "200 K": 19.9, "298 K": 28.5, "600 K": 45.1, "1000 K": 57.7}, "isochoric_heat_capacity_J_per_K_mol_atoms": {"50 K": 4.9, "100 K": 12.9, "200 K": 20.4, "298 K": 22.7, "600 K": 24.3, "1000 K": 24.7}, "isochoric_specific_heat_at_298_K_J_per_g_K": 0.412, "mean_on_site_force_constant_N_per_m": {"Cu": 44, "Fe": 170, "Cr": 174, "Se": 140, "S": 143}, "rms_displacement_along_one_axis_at_298_K_Å": {"Cu": 0.112, "Fe": 0.083, "Cr": 0.079, "Se": 0.082, "S": 0.081}, "rms_displacement_along_one_axis_at_0_K_Å": {"Cu": 0.052, "Fe": 0.043, "Cr": 0.042, "Se": 0.04, "S": 0.048}}, "structure": {"cell": {"a": 10.198}, "sites": [["Cu", "4a", 0, 0, 0], ["Fe", "4c", 0.25, 0.25, 0.25], ["Cr", "16e", 0.6317, 0.6317, 0.6317], ["Se", "16e", 0.3833, 0.3833, 0.3833], ["S", "16e", 0.8662, 0.8662, 0.8662]], "relaxed_in": "r²SCAN", "starting_structure": "a calculated one from the Materials Project"}, "ground_state": {"method": "r²SCAN", "program": "dft", "energy_above_hull_meV_per_atom": 22, "magnetic_order": "ferrimagnetic"}, "notes_on_the_results": {"notes": ["With so small a gap the electrons are smeared by 0.15 eV, as a metal's are, which can put some of them across it.", "The band gap in r²SCAN is too small for Born charges, so the LO–TO splitting is left out near Γ, and the top of each band of modes may be too low. So may the highest frequency, and any gap between the bands may be too wide or not be real.", "The zone's boundary is listed only where a wave doubles the cell. The softest mode there has 46% of its kinetic energy on Se, 29% on Cr and 15% on S, and moves the atoms mostly across the wavevector."]}, "run_times": {"this_property": ["r²SCAN single point (14 atoms, 6×6×6 k-mesh, spin-polarised): 31 s on 4 vCPUs (AMD EPYC).", "r²SCAN single point, 24 runs (spin-polarised): from 38 s (14 atoms, 6×6×6 k-mesh) to 3.0 min (28 atoms, 108 k-points) on 16 vCPUs, summing to 43 min.", "phonopy, phonon spectrum and thermal properties from given force constants (14 atoms): 1 s on 4 vCPUs (AMD EPYC).", "phonopy, phonon density of states from given force constants (14 atoms): 2 s on 4 vCPUs (AMD EPYC).", "phonopy, phonon dispersion from given force constants (14 atoms): 2 s on 4 vCPUs (AMD EPYC).", "Together these used 12 vCPU-hours."]}}